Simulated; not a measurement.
{"formula": "RbF", "space_group": "Fm-3m", "property": "an insulator's optical gap, which is its quasiparticle gap less the exciton's binding", "method": {"name": "G₀W₀ with the Bethe–Salpeter equation, starting from the crystal as relaxed in r²SCAN", "program": "dft", "as_run": ["Optical gap by G₀W₀ and the Bethe–Salpeter equation, in the DFT code, from r²SCAN's states on its structure from r²SCAN. Spin–orbit coupling, phonons and the ions' screening are left out."], "by_quantity": ["optical gap: G₀W₀ and the Bethe–Salpeter equation, for the lowest exciton, which may be dark or indirect; estimated for the indirect exciton, with the direct one at 8.57 eV"], "in_general": "The lowest singlet exciton's binding energy is taken off G₀W₀'s gap from r²SCAN, which copper can make 1 eV too low. Spin–orbit coupling, phonons and the ions' screening are left out. The result missed 45 measured optical gaps above 3 eV by 0.4 eV on average, against HSE06's 0.8. It was 0.3 eV too high in d⁰ and f⁰ oxides under 5 eV, probably partly because our basis is incomplete, and averaged 0.3 too low above 5 eV. The DFT code calculates the quasiparticle levels and solves the equation. Our own scripts extrapolate both in k-points and basis, subtract the binding from the gap, and use the Wannier–Mott formula for an exciton that is too wide.", "caveats": ["In our tests on seven fluorides this method lay 0.2 to 1.0 eV under the measured optical gap in six, and 1.4 eV over it in K₂SiF₆.", "No parameter was fitted to measurement, but r²SCAN is G₀W₀'s usual start here because it came nearest to measured gaps in tests, which may have included this crystal."]}, "notes": ["Optical gap by G₀W₀ and the Bethe–Salpeter equation, in the DFT code, from r²SCAN's states on its structure from r²SCAN. Spin–orbit coupling, phonons and the ions' screening are left out.", "In our tests on seven fluorides this method lay 0.2 to 1.0 eV under the measured optical gap in six, and 1.4 eV over it in K₂SiF₆."], "structure": {"cell": {"a": 5.636}, "sites": [["Rb", "4a", 0, 0, 0], ["F", "4b", 0.5, 0.5, 0.5]], "relaxed_in": "r²SCAN", "starting_structure": "a measured one from the Crystallography Open Database"}, "values": {"optical_gap_by_G₀W₀_and_the_Bethe–Salpeter_equation_in_eV": "8.47 (estimated for the indirect exciton, with the direct one at 8.57 eV)", "energy_of_the_lowest_direct_exciton_by_G₀W₀_and_the_Bethe–Salpeter_equation_in_eV": 8.57, "excess_of_the_least_direct_gap_over_the_band_gap_by_G₀W₀_before_the_exciton_in_eV": 0.11, "binding_energy_of_the_exciton_that_the_optical_gap_counts_in_eV": 1.4, "band_gap_by_G₀W₀_before_the_exciton_in_eV": 9.87, "is_found_to_have_a_dark_or_weak_lowest_exciton_with_no_bright_line_within_0.4_eV_(counted_as_no_if_its_brightness_isn't_calculated)": false}, "notes_on_the_results": {"notes": ["Band gap by G₀W₀: 9.87 eV, indirect, from X to Γ. The least direct gap is 9.97 eV, at Γ.", "On r²SCAN's bands, all moved by one shift, the equation binds the lowest singlet exciton by 1.48 eV below the least direct gap, with an electronic permittivity of 1.91 in the random-phase approximation, after numerical corrections to the 1.43 and 1.42 eV that meshes of 216 and 512 k-points give. On G₀W₀'s own levels, by a run on a coarse mesh, that becomes 1.40 eV.", "The lowest singlet (3 states alike) is bright.", "Optical gap: 8.47 eV, with a numerical error of about 0.10 eV. That is an estimate of the indirect exciton's energy. Only the direct exciton is calculated, which lies at 8.57 eV, and the indirect one is taken to be bound as strongly. A compact exciton gains less from an indirect gap, so the real edge may lie somewhat higher. Light makes an indirect exciton only with a phonon, so absorption begins weakly."], "on_the_method": {"caveats": ["Optical gap: 8.47 eV, with a numerical error of about 0.10 eV. That is an estimate of the indirect exciton's energy."], "uncertainty_of_the_calculation": {"optical gap": "0.1 eV"}}}, "run_times": {"this_calculation": ["G₀W₀@r²SCAN quasiparticle energies with their ground state, 6 runs (2 atoms): from 1 s (2×2×2 k-mesh, 110 bands, 100 eV screening cutoff) to 2.5 min (2×2×2 k-mesh, 1,502 bands, 600 eV screening cutoff) on 4 vCPUs (Intel Xeon), summing to 3.4 min.", "r²SCAN single point with band energies, 3 runs (2 atoms): from 1 s (6×6×6 k-mesh, bands at 9 k-points) to 1 s (1,024 k-points, bands at 20 k-points) on 4 vCPUs (Intel Xeon), summing to 3 s.", "r²SCAN DFPT permittivity and Born charges with their ground state (2 atoms, 7×7×7 k-mesh): 3 s on 4 vCPUs (Intel Xeon).", "BSE@r²SCAN singlet and triplet excitons with their ground state and RPA screening, 5 runs (2 atoms): from 2 s (5×5×5 k-mesh, 3 valence and 2 conduction bands, 36 empty bands in the screening, 50 eV screening cutoff) to 9 s (8×8×8 k-mesh, 3 valence and 2 conduction bands, 36 empty bands in the screening, 50 eV screening cutoff) on 16 vCPUs, summing to 28 s.", "BSE@G₀W₀@r²SCAN singlet exciton with its quasiparticle energies and ground state (2 atoms, 6×6×6 k-mesh, 3 valence and 2 conduction bands, 102 empty bands in the screening, 100 eV screening cutoff): 12 s on 16 vCPUs (Intel Xeon).", "Together these used 24 vCPU-minutes."]}}